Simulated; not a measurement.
{"formula": "La4NiTe", "space_group": "P2_1/m", "property": "relaxed structure and formation energy", "method": {"name": "r²SCAN", "program": "dft", "known_error": "On alloys and other crystals with few anions or none in our tests, it missed measured formation enthalpies by 0.05 eV per atom and volumes by 1.5% on average. Its competing phases and elements may have used any of our builds. Put on one zero, their energies agreed within 0.13 meV per atom in nine of ten, but about one magnetic run in fifty ended in another state."}, "notes": ["The values with spin–orbit coupling rest on a further run, with no atom moved and the spins started along c. All the others leave it out.", "The hull is built from a list of measured and predicted phases of these elements, in the same method. Most of those were relaxed by a learned potential and then loosely by DFT, which in a few left the potential's cell as it was.", "In our tests the cohesive energies of 22 transition metals missed by 0.4 eV per atom on average, and a compound carries its elements' errors in proportion.", "The states at the Fermi level are averaged over about 0.1 eV.", "A label such as La1 counts that element's sites, in the structure's order.", "Our list of phases has no other structure of this formula, so none was compared."], "caution": "Some of these results are doubtful; see the notes after them.", "structure": {"cell": {"a": 6.447, "b": 6.987, "c": 8.895, "beta": 109.29}, "sites": [["La", "2e", 0.0502, 0.25, 0.4259], ["La", "2e", 0.1068, 0.25, 0.8826], ["La", "4f", 0.4743, 0, 0.2919], ["Ni", "2e", 0.7291, 0.25, 0.5601], ["Te", "2e", 0.711, 0.25, 0.0515]], "relaxed_in": "r²SCAN", "before_relaxation": {"source": "a calculated one from the Alexandria database", "space_group": "P2_1/m", "cell": {"a": 6.403, "b": 6.955, "c": 8.956, "beta": 109.93}, "sites": [["La", "2e", 0.0569, 0.25, 0.4251], ["La", "2e", 0.1074, 0.25, 0.8824], ["La", "4f", 0.478, 0.0006, 0.2894], ["Ni", "2e", 0.7284, 0.25, 0.5605], ["Te", "2e", 0.7129, 0.25, 0.0514]]}}, "values": {"formation_energy_eV_per_atom": -0.645, "energy_above_hull_meV_per_atom": 78, "cohesive_energy_eV_per_atom": 4.42, "band_gap_eV": 0.0, "states_at_fermi_level_per_eV_per_atom": 0.8, "unenhanced_sommerfeld_coefficient_mJ_per_K2_per_mol_of_atoms": 1.89, "density_g_per_cm3": 6.51, "volume_Å3_per_atom": 31.52, "magnetic_order": "antiferromagnetic", "kind_of_order_is_decided_in_this_method": true, "net_moment_μB_per_formula_unit": 0.0, "formation_energy_with_spin_orbit_eV_per_atom": -0.643, "band_gap_with_spin_orbit_eV": 0.0, "dimensions_of_bonding": 3, "is_polar": false, "nearest_neighbours_Å": {"La–Ni": 2.71, "La–Te": 3.33}, "neighbours": {"La1": "1 Ni at 2.71 Å, 1 Te at 3.33 Å and 9 La at 3.70 to 3.96 Å [2 more Ni at 3.76 Å]", "La2": "1 Ni at 3.09 Å, 4 Te (1 at 3.36, 2 at 3.67 and 1 at 3.68 Å) and 7 La (2 at 3.94, 3 at 3.96 and 2 at 4.03 Å)", "La3": "2 Ni at 2.76 and 2.98 Å (102° apart), 2 Te at 3.38 and 3.48 Å and 9 La at 3.49 to 4.03 Å", "Ni": "6 La at 2.71 to 3.09 Å [trigonal prism]", "Te": "9 La at 3.33 to 3.68 Å"}, "lowest_mixture_of_other_formulas": [{"formula": "La3Ni", "space_group": "Pnma", "share_of_atoms": 0.667, "formation_energy_eV_per_atom": -0.167, "structure_is_from": "the Materials Project"}, {"formula": "LaTe", "space_group": "Fm-3m", "share_of_atoms": 0.333, "formation_energy_eV_per_atom": -1.836, "structure_is_from": "the Materials Project"}], "energy_above_that_mixture_meV_per_atom": 78}, "notes_on_the_results": {"notes": ["DFT reaches this structure both by itself and after a learned potential has taken the relaxation's first steps. No distortion of lower symmetry was looked for, except any that an order of spins or orbitals brings, so the crystal may be unstable against one.", "Through its 1 Te, La1 shares corners with 8 La (La–Te–La 70 to 146°). Through its 4 Te, La2 shares edges with 8 La, and corners with 16 La (La–Te–La 72 to 146°). Through its 2 Te, La3 shares edges with 3 La, and corners with 10 La (La–Te–La 60 to 146°). That count leaves out Ni.", "The formation energy is relative to double hcp La, ferromagnetic fcc Ni and trigonal Te.", "DFT often gives a metal weak moments that the real one lacks, so this one's may not be real.", "Its states at the Fermi level have no value with spin–orbit coupling, since the ground state and the further runs with it and without it don't all have the same net moment, which may or may not be the coupling's doing.", "Spin–orbit coupling takes its largest spin moment from 0.18 to 0.12 μB."]}, "run_times": {"relaxation_and_ground_state": ["The learned potential PET-OMat, first guess at the structure, which DFT may not use (12 atoms): 7 s on 4 vCPUs (Intel Xeon).", "r²SCAN single point, 3 runs (12 atoms): from 33 s to 51 s (both of those: 24 k-points, spin-polarised) on 4 vCPUs (Intel Xeon), summing to 2.1 min.", "r²SCAN single point, 17 runs: from 12 s (12 atoms, 240 k-points) to 5.2 min (12 atoms, 240 k-points, spin-polarised) on 16 vCPUs, summing to 21 min.", "r²SCAN relaxation, 4 runs (12 atoms): from 21 s (54 k-points, 6 steps) to 2.8 min (120 k-points, spin-polarised, 13 steps) on 16 vCPUs, summing to 5.5 min.", "r²SCAN single point with band energies (12 atoms, 240 k-points, bands at 201 k-points, spin-polarised): 2.9 min on 16 vCPUs (AMD EPYC).", "r²SCAN single point with density of states (12 atoms, 60 k-points, 480-point k-mesh for the density of states, spin-polarised): 80 s on 16 vCPUs (AMD EPYC).", "r²SCAN+SOC single point with density of states (12 atoms, 60 k-points, 480-point k-mesh for the density of states): 20 min on 16 vCPUs (Intel Xeon).", "Together these used 13 vCPU-hours."]}}